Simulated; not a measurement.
{"formula": "TlPtF6", "space_group": "R-3", "property": "relaxed structure and formation energy", "method": {"name": "r²SCAN", "program": "dft", "known_error": "On oxides and halides in our tests, it missed measured formation enthalpies by 0.07 eV per atom and volumes by 1% on average. Its competing phases and elements may have used any of our builds. Put on one zero, their energies agreed within 0.13 meV per atom in nine of ten, but about one magnetic run in fifty ended in another state."}, "notes": ["A learned potential took the relaxation's first steps, and DFT finished it. No distortion of lower symmetry was looked for, except any that an order of spins or orbitals brings, so the crystal may be unstable against one.", "The values with spin–orbit coupling rest on a further run, with no atom moved. All the others leave it out.", "The hull is built from a list of measured and predicted phases of these elements, in the same method. Most of those were relaxed by a learned potential and then loosely by DFT, which in a few left the potential's cell as it was.", "In our tests the cohesive energies of 22 transition metals missed by 0.4 eV per atom on average, and a compound carries its elements' errors in proportion.", "Without spin–orbit coupling, which lowers free atoms of Tl, Pb, Bi and Po, the cohesive energy is too high.", "A label such as Tl1 counts that element's sites, in the structure's order.", "The formation energy is relative to hcp Tl, fcc Pt and F₂ molecules.", "In our tests on compounds of Rh, Ir, Pd, Pt or Au with oxygen or a halogen, the gap in r²SCAN was typically 30 to 50% narrower than HSE06's, which may itself be too wide."], "values": {"formation_energy_eV_per_atom": -1.71, "energy_above_hull_meV_per_atom": 9, "cohesive_energy_eV_per_atom": 3.34, "band_gap_eV": 1.36, "gap_is_direct": false, "least_direct_gap_eV": 1.47, "density_g_per_cm3": 6.65, "volume_Å3_per_atom": 16.03, "magnetic_order": "none", "formation_energy_with_spin_orbit_eV_per_atom": -1.707, "band_gap_with_spin_orbit_eV": 1.27, "least_direct_gap_with_spin_orbit_eV": 1.41, "dimensions_of_bonding": 3, "is_polar": false, "nearest_neighbours_Å": {"Pt–F": 1.9, "Tl–F": 2.19}, "neighbours": {"Tl1": "6 F at 2.72 Å", "Tl2": "6 F at 2.19 Å [TlF₆ octahedron, angles 87 to 93°]", "Pt": "6 F (3 at 1.90 and 3 at 2.00 Å) [PtF₆ octahedron]", "F1": "1 Pt at 2.00 Å and 1 Tl at 2.19 Å (Pt–F–Tl 131°)", "F2": "1 Pt at 1.90 Å and 1 Tl at 2.72 Å (Pt–F–Tl 137°)"}, "shortest_distances_of_other_pairs_Å": {"Tl–Pt": 3.82}, "lowest_mixture_of_other_formulas": [{"formula": "TlPtF7", "space_group": "P2_1/c", "share_of_atoms": 0.562, "formation_energy_eV_per_atom": -1.727, "structure_is_by_analogy": true}, {"formula": "Tl2PtF6", "space_group": "P-3m1", "share_of_atoms": 0.281, "formation_energy_eV_per_atom": -1.858, "structure_is_from": "OQMD"}, {"formula": "PtF4", "space_group": "Fdd2", "share_of_atoms": 0.156, "formation_energy_eV_per_atom": -1.44, "structure_is_from": "the Materials Project"}], "energy_above_that_mixture_meV_per_atom": 9}, "structure": {"cell": {"a": 5.223, "c": 32.563}, "sites": [["Tl", "3a", 0, 0, 0], ["Tl", "3b", 0, 0, 0.5], ["Pt", "6c", 0, 0, 0.2388], ["F", "18f", 0.0157, 0.3606, 0.4635], ["F", "18f", 0.0076, 0.3002, 0.2726]], "relaxed_in": "r²SCAN", "before_relaxation": {"source": "a guess, made by putting other elements into another crystal's structure, and relaxing or resizing it with learned potentials", "space_group": "R-3", "cell": {"a": 5.193, "c": 32.171}, "sites": [["Tl", "3a", 0, 0, 0], ["Tl", "3b", 0, 0, 0.5], ["Pt", "6c", 0, 0, 0.2399], ["F", "18f", 0.0121, 0.3611, 0.4629], ["F", "18f", 0.0188, 0.307, 0.2742]]}}, "notes_on_the_results": {"notes": ["Through its 6 F, each Tl shares corners with 6 Pt. Through its 6 F, Pt shares corners with 6 Tl.", "Another structure of this formula, one from OQMD in space group R-3m, lies 28 meV per atom above the crystal.", "The relaxed crystal is itself among the listed phases, one built by analogy with a form of CuPtF₆.", "No moments survive from a start with parallel spins.", "The band gap is indirect, from the zone-boundary point k = (0.5, 0, 0.5) to the zone-boundary point k = (0, 0, 1.5). The least direct gap lies at the zone-boundary point k = (0.5, 0, 0.5). Here k is in the reciprocal axes of the conventional cell."]}, "run_times": {"relaxation_and_ground_state": ["The learned potential PET-MAD, first guess at the structure, which DFT may not use (16 atoms): 15 s on 4 vCPUs (AMD EPYC).", "r²SCAN single point, 2 runs (16 atoms): 6 s (32 k-points) and 15 s (49 k-points, spin-polarised) on 4 vCPUs (Intel Xeon).", "r²SCAN relaxation, 2 runs (16 atoms): 10 s (196 k-points, 2 steps) and 11 s (49 k-points, 9 steps) on 16 vCPUs (AMD EPYC).", "r²SCAN single point with band energies (16 atoms, 49 k-points, bands at 47 k-points): 6 s on 16 vCPUs (AMD EPYC).", "r²SCAN single point with band energies (16 atoms, 49 k-points, bands at 25 k-points): 13 s on 4 vCPUs (Intel Xeon).", "r²SCAN+SOC single point with band energies (16 atoms, 32 k-points, bands at 9 k-points): 5 s on 16 vCPUs (AMD EPYC).", "Together these used 12 vCPU-minutes."]}}